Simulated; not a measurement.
{"material": "amorphous Sc₀.₆Zr₀.₄O₁.₇ on 4H-SiC", "family": "amorphous insulators on GaN and silicon carbide", "design": {"channel": "4H-SiC", "host": "Sc", "guest": "Zr", "share": 0.4, "nitrogen": 0}, "what": "one cell of amorphous Sc₀.₆Zr₀.₄O₁.₇", "formula": "Sc24Zr16O68", "method": "Quenched from the melt with the learned potential PET-MAD, which also gave the vibrations, and relaxed with its cell in r²SCAN (our DFT code). The gap with vibrations is from one snapshot, so its difference from the gap at rest is noisy. A gap is at Γ. It passes over one filled level for every 20 anions, and up to as many empty ones that are spread over fewer than ten atoms. The optical permittivity is from r²SCAN in VASP.", "check_against_measurements": {"summary": "Barriers for holes were compared with 18 photoemission values from three groups, mostly of simple oxides on GaN. A change of insulator within one group's values was 0.63 eV off, against 1.03 eV for predicting no change, but among the metal oxides alone it was hardly better than predicting no change. Barriers for electrons failed the same check (1.6 eV off, no better than no change), and oxynitrides, the interface's own dipole and the other properties are unchecked.", "properties": {"barrier for holes": {"bar": "missed, with an error in a change of 0.63 eV, where 0.5 was allowed and predicting no change gives 1.03", "least_change_taken_as_resolved": "0.65 eV"}}, "failed": {"barrier for electrons": "an error in a change of 1.63 eV, against a bar of 0.50 and 1.60 for predicting no change"}}, "known_limit": "Against 12 measured cases on GaN and SiC, ten of this method's conduction edges were within about 0.8 eV, as often high as low. MgO's was about 3 eV too low, and that of an oxide of Al and Ti 1.5 eV too high. So a change in the barrier for electrons between insulators was no better than predicting none.", "caveats": ["By our own rule, a cell is partly crystallised if its cations' strongest Bragg peak is over half a perfect crystal's. Glassy ones have 0.15 to 0.4 of it, and some lie between.", "The hybrid's gaps of these glasses can miss those of real films by about 2 eV either way. Silica's is 9.9 eV against a measured 8.9 (Afanas'ev and Stesmans, 2000), and MgO's barriers on GaN are 2.3 eV for holes and 0.1 for electrons, against a measured 1.2 and 2.8 (Supardan and colleagues, 2019)."], "quench_ps": 13.8, "partly_crystallised": false, "density_g_cm3": 4.244, "optical_permittivity_zz": 4.251, "gap_ev": {"r2scan": 4.247, "hse06": 5.412, "dielectric_dependent_pbe0": 6.036, "dielectric_dependent_pbe0_with_vibrations": 5.919}, "cations": {"Sc": {"anions_around": 5.833, "median_bond_angstrom": 2.105}, "Zr": {"anions_around": 6.188, "median_bond_angstrom": 2.12}}, "largest_force_left_ev_angstrom": 0.026, "structure_from_learned_potential": {"lattice_angstrom": [[11.257, 0.0, 0.0], [0.0, 11.257, 0.0], [0.0, 0.0, 11.257]], "sites_fractional": [["Sc", 0.6997, 0.6344, 0.1208], ["O", 0.8891, 0.3306, 0.8535], ["O", 0.0888, 0.7176, 0.155], ["Sc", 0.5679, 0.04, 0.3785], ["Zr", 0.2157, 0.8282, 0.0317], ["O", 0.82, 0.5336, 0.2101], ["O", 0.636, 0.7292, 0.9739], ["Zr", 0.6879, 0.8909, 0.9395], ["O", 0.0477, 0.4203, 0.6593], ["O", 0.1757, 0.6938, 0.9259], ["O", 0.069, 0.725, 0.4845], ["O", 0.0428, 0.8888, 0.0039], ["O", 0.4899, 0.3425, 0.2418], ["O", 0.172, 0.2331, 0.2333], ["Zr", 0.3369, 0.8958, 0.2875], ["Sc", 0.9015, 0.3428, 0.5417], ["Zr", 0.5315, 0.7106, 0.4109], ["O", 0.6521, 0.8703, 0.7551], ["Sc", 0.5236, 0.9287, 0.6488], ["Sc", 0.3644, 0.1662, 0.5229], ["O", 0.4738, 0.5713, 0.3188], ["Sc", 0.3814, 0.6344, 0.6518], ["Sc", 0.8619, 0.5038, 0.8208], ["Zr", 0.9782, 0.0545, 0.9533], ["O", 0.3268, 0.4421, 0.7126], ["O", 0.3007, 0.9828, 0.1256], ["O", 0.8698, 0.7155, 0.0664], ["Zr", 0.6881, 0.2855, 0.3131], ["O", 0.4731, 0.7757, 0.5822], ["O", 0.9802, 0.0646, 0.4171], ["O", 0.872, 0.5355, 0.521], ["O", 0.1622, 0.3863, 0.8764], ["Sc", 0.4998, 0.3606, 0.0607], ["Sc", 0.2285, 0.038, 0.726], ["O", 0.3327, 0.7428, 0.3888], ["Zr", 0.7126, 0.2864, 0.8849], ["O", 0.0761, 0.1951, 0.9762], ["O", 0.7336, 0.4771, 0.9332], ["O", 0.9779, 0.5591, 0.9415], ["Zr", 0.6849, 0.5255, 0.5812], ["Sc", 0.7673, 0.1141, 0.1163], ["O", 0.6526, 0.1109, 0.2488], ["Sc", 0.217, 0.3781, 0.5869], ["Sc", 0.0422, 0.2728, 0.7926], ["Zr", 0.9811, 0.5636, 0.1277], ["Zr", 0.1645, 0.6812, 0.3303], ["O", 0.2462, 0.5398, 0.2521], ["Sc", 0.0331, 0.8941, 0.4455], ["O", 0.5314, 0.3874, 0.8813], ["O", 0.2046, 0.6367, 0.7006], ["Zr", 0.2568, 0.5376, 0.8659], ["Sc", 0.3494, 0.2174, 0.2579], ["Sc", 0.4341, 0.2905, 0.7699], ["O", 0.3067, 0.3192, 0.416], ["Sc", 0.6419, 0.2159, 0.5894], ["O", 0.325, 0.4693, 0.0256], ["O", 0.6772, 0.6964, 0.2844], ["O", 0.0141, 0.567, 0.3152], ["O", 0.2233, 0.2072, 0.6322], ["O", 0.8877, 0.8936, 0.5852], ["O", 0.843, 0.2472, 0.2237], ["O", 0.7696, 0.9307, 0.094], ["O", 0.3798, 0.0259, 0.6323], ["O", 0.0504, 0.0708, 0.7878], ["O", 0.8566, 0.8579, 0.8502], ["O", 0.8092, 0.1155, 0.9356], ["O", 0.3388, 0.7577, 0.1464], ["O", 0.3644, 0.2249, 0.0744], ["O", 0.5152, 0.875, 0.3337], ["O", 0.3359, 0.1595, 0.8405], ["Zr", 0.0608, 0.5995, 0.6061], ["O", 0.4213, 0.6245, 0.8226], ["O", 0.2743, 0.9366, 0.8931], ["Zr", 0.9987, 0.1765, 0.2864], ["Zr", 0.3823, 0.0599, 0.9794], ["O", 0.1583, 0.8761, 0.3144], ["O", 0.6595, 0.4398, 0.4134], ["O", 0.0172, 0.3157, 0.406], ["O", 0.1786, 0.5189, 0.4798], ["O", 0.4705, 0.2911, 0.6001], ["O", 0.6212, 0.0327, 0.5471], ["O", 0.9079, 0.8011, 0.3263], ["O", 0.71, 0.7009, 0.5116], ["O", 0.6531, 0.2594, 0.0529], ["O", 0.9535, 0.0546, 0.1471], ["O", 0.7068, 0.613, 0.7415], ["Sc", 0.1389, 0.4132, 0.3186], ["Sc", 0.1879, 0.3182, 0.0418], ["O", 0.7397, 0.3765, 0.6621], ["O", 0.5044, 0.548, 0.5489], ["O", 0.5438, 0.9966, 0.9637], ["O", 0.3751, 0.0669, 0.359], ["Sc", 0.9733, 0.0508, 0.6196], ["O", 0.7745, 0.2378, 0.4602], ["Sc", 0.5837, 0.5727, 0.889], ["Sc", 0.4732, 0.4169, 0.4141], ["Zr", 0.8359, 0.6421, 0.3656], ["Sc", 0.3891, 0.5857, 0.1618], ["O", 0.9357, 0.2148, 0.6512], ["O", 0.9397, 0.6684, 0.7345], ["O", 0.6092, 0.1966, 0.768], ["O", 0.5448, 0.2183, 0.4201], ["Sc", 0.928, 0.8598, 0.1591], ["O", 0.1266, 0.9697, 0.5882], ["O", 0.0727, 0.4125, 0.138], ["Zr", 0.7955, 0.7852, 0.6859], ["Sc", 0.9816, 0.7344, 0.9087], ["O", 0.5484, 0.5389, 0.0771]]}, "structure_after_r2scan": {"lattice_angstrom": [[10.941, -0.147, -0.091], [-0.147, 11.367, 0.031], [-0.091, 0.031, 11.41]], "sites_fractional": [["Sc", 0.696, 0.6547, 0.1261], ["O", 0.8915, 0.321, 0.8516], ["O", 0.0929, 0.7137, 0.1566], ["Sc", 0.5698, 0.0437, 0.3829], ["Zr", 0.2245, 0.8269, 0.0299], ["O", 0.8099, 0.5418, 0.2096], ["O", 0.6374, 0.7323, 0.9678], ["Zr", 0.6898, 0.8962, 0.9357], ["O", 0.0461, 0.4201, 0.6598], ["O", 0.1811, 0.6927, 0.9277], ["O", 0.0641, 0.7228, 0.4839], ["O", 0.0486, 0.8877, 0.0073], ["O", 0.495, 0.3479, 0.2405], ["O", 0.1715, 0.2353, 0.2325], ["Zr", 0.3393, 0.8962, 0.2851], ["Sc", 0.901, 0.3415, 0.5403], ["Zr", 0.5308, 0.7136, 0.4141], ["O", 0.653, 0.873, 0.7541], ["Sc", 0.5238, 0.933, 0.6477], ["Sc", 0.3586, 0.1682, 0.5203], ["O", 0.4779, 0.5746, 0.3166], ["Sc", 0.3822, 0.6332, 0.6531], ["Sc", 0.8711, 0.4937, 0.818], ["Zr", 0.9779, 0.0483, 0.9524], ["O", 0.3235, 0.4434, 0.7112], ["O", 0.3061, 0.9807, 0.1242], ["O", 0.8721, 0.715, 0.0655], ["Zr", 0.6825, 0.2876, 0.3091], ["O", 0.4732, 0.778, 0.5846], ["O", 0.9799, 0.0604, 0.4169], ["O", 0.8755, 0.5347, 0.5219], ["O", 0.1612, 0.3835, 0.8772], ["Sc", 0.5, 0.3639, 0.0585], ["Sc", 0.2296, 0.0392, 0.7302], ["O", 0.3351, 0.7425, 0.3873], ["Zr", 0.7097, 0.2817, 0.8848], ["O", 0.0785, 0.1895, 0.9739], ["O", 0.7355, 0.4656, 0.9212], ["O", 0.9801, 0.5573, 0.9449], ["Zr", 0.6856, 0.5253, 0.5813], ["Sc", 0.7606, 0.1093, 0.1168], ["O", 0.6399, 0.1148, 0.2445], ["Sc", 0.2141, 0.3792, 0.5827], ["Sc", 0.0466, 0.2646, 0.7899], ["Zr", 0.9769, 0.5631, 0.1296], ["Zr", 0.1632, 0.6799, 0.3326], ["O", 0.247, 0.5417, 0.2555], ["Sc", 0.0353, 0.893, 0.4483], ["O", 0.5238, 0.3838, 0.8818], ["O", 0.2045, 0.6369, 0.7048], ["Zr", 0.2559, 0.5365, 0.8656], ["Sc", 0.3555, 0.2172, 0.2601], ["Sc", 0.4263, 0.2915, 0.7639], ["O", 0.3021, 0.321, 0.4133], ["Sc", 0.6392, 0.2211, 0.5882], ["O", 0.3228, 0.469, 0.0289], ["O", 0.6771, 0.7065, 0.2904], ["O", 0.0108, 0.5622, 0.3156], ["O", 0.2216, 0.2107, 0.6367], ["O", 0.8859, 0.8899, 0.5857], ["O", 0.8403, 0.2428, 0.2238], ["O", 0.7679, 0.9232, 0.0965], ["O", 0.382, 0.0351, 0.6343], ["O", 0.047, 0.0689, 0.7862], ["O", 0.8626, 0.8581, 0.8512], ["O", 0.8028, 0.1033, 0.9374], ["O", 0.3489, 0.7585, 0.147], ["O", 0.3636, 0.2261, 0.078], ["O", 0.5188, 0.88, 0.3418], ["O", 0.3311, 0.161, 0.844], ["Zr", 0.0582, 0.5985, 0.605], ["O", 0.4244, 0.6201, 0.8228], ["O", 0.2797, 0.9375, 0.8934], ["Zr", 0.9977, 0.1734, 0.2879], ["Zr", 0.3847, 0.066, 0.9818], ["O", 0.1582, 0.8745, 0.3162], ["O", 0.6605, 0.438, 0.4174], ["O", 0.0208, 0.3119, 0.4089], ["O", 0.1823, 0.5238, 0.4827], ["O", 0.4684, 0.2976, 0.5955], ["O", 0.6243, 0.0394, 0.5499], ["O", 0.9112, 0.7996, 0.3237], ["O", 0.7148, 0.6982, 0.5141], ["O", 0.6507, 0.2562, 0.0503], ["O", 0.954, 0.0533, 0.1478], ["O", 0.7043, 0.611, 0.74], ["Sc", 0.1395, 0.4118, 0.3168], ["Sc", 0.1845, 0.3194, 0.0443], ["O", 0.7434, 0.3764, 0.6571], ["O", 0.501, 0.5518, 0.5436], ["O", 0.5483, 0.0028, 0.9658], ["O", 0.3692, 0.0646, 0.3597], ["Sc", 0.9703, 0.0497, 0.6157], ["O", 0.7701, 0.237, 0.4553], ["Sc", 0.5895, 0.5721, 0.8898], ["Sc", 0.4706, 0.4239, 0.411], ["Zr", 0.8368, 0.6426, 0.3677], ["Sc", 0.3899, 0.5861, 0.1607], ["O", 0.9342, 0.2119, 0.6466], ["O", 0.9426, 0.6667, 0.7372], ["O", 0.6034, 0.1982, 0.7637], ["O", 0.5338, 0.218, 0.4163], ["Sc", 0.9341, 0.8605, 0.1602], ["O", 0.1287, 0.971, 0.5898], ["O", 0.0676, 0.412, 0.1396], ["Zr", 0.7955, 0.7826, 0.69], ["Sc", 0.9833, 0.7315, 0.9116], ["O", 0.5542, 0.542, 0.0748]]}, "run_times": ["r²SCAN and HSE06 on the channel's crystal in our DFT code (8 atoms): 8 s on 16 vCPUs (Intel Xeon).", "melt, quench and vibrations of the glass with PET-MAD, 6 runs (108 atoms): 1,836 to 2,384 s each on 4 vCPUs (AMD EPYC).", "r²SCAN relaxation of the glass in our DFT code, 6 runs (108 atoms): 117 to 609 s each on 16 vCPUs (AMD EPYC, Intel Xeon).", "levels of the glass in our DFT code, once with HSE06 and twice with dielectric-dependent PBE0, 6 runs (108 atoms): 247 to 283 s each on 16 vCPUs (AMD EPYC).", "melt and quench of the insulator on the channel with PET-MAD, 10 runs (280 atoms): 888 to 2,321 s each on 16 vCPUs (AMD EPYC, Intel Xeon).", "r²SCAN relaxation of the stack in our DFT code, 10 runs (376 atoms): 186 to 505 s each on 16 vCPUs (AMD EPYC, Intel Xeon)."]}